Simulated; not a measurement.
{"formula": "Sc3O3N", "space_group": "P2_1/m", "property": "orbital make-up of the electronic states", "method": {"name": "r²SCAN, with Löwdin's projections of the states", "program": "our DFT code", "known_error": "In our tests on 61 crystals, our DFT code and VASP agreed within 0.05 eV on a centre and 1 point on a share nine times in ten, but another choice of orbitals often changes a share by 10 to 60% of itself, and typically moves a centre by 0.1 eV, or by 0.3 for an early metal's d and 0.7 for a metal's p."}, "notes": ["Our DFT code projects the states on free atoms' orbitals, made orthogonal by Löwdin's method, and our own script averages over energy, so counts and shares are approximate.", "A shell's centre is the mean energy of the middle 80% of its filled states, over all its element's atoms, and its marks are the means around their 10% and 90% points. Its count includes its share of the bonds, so a formally empty shell has one too.", "What a shell has below the lowest energy that is counted, as in the 2s bands of N, O and F, is left out, so its count can be short.", "Energies are from the valence-band top, and states are counted down to −12 eV. A shell may have gaps between its marks, so its centre is a mean and needn't be a level. Weight in a distant band can pull a mark far out, and the centre too.", "The shares of the highest filled and the lowest empty state are means over any states that are degenerate with them. Those within 0.3 eV can differ, since a flatter band nearby can outweigh that state.", "The rest of the states lies in shells that aren't named, such as most elements' outer s, or in no orbital, as between the atoms. Most metals' empty p shells aren't projected on, so their neighbours' counts and shares take in part of that weight.", "The d shell of Sc is wide enough to take in part of the neighbours' states, so its weight in the filled states can be too high.", "The remaining notes are on the crystal's structure and ground state.", "The gap in r²SCAN is typically 20 to 30% too narrow, by our tests."], "values": {"filled_shells": {"Sc 3d": {"electrons_per_atom": 1.3, "centre_eV": -2.66, "lower_mark_eV": -4.2, "upper_mark_eV": -1.0}, "O 2p": {"electrons_per_atom": 5.0, "centre_eV": -2.84, "lower_mark_eV": -4.2, "upper_mark_eV": -1.3}, "N 2p": {"electrons_per_atom": 4.3, "centre_eV": -1.38, "lower_mark_eV": -3.1, "upper_mark_eV": -0.5}}, "shares_within_0.3_eV_of_the_valence_band_top_percent": {"N 2p": 53, "O 2p": 34, "Sc 3d": 11, "the rest": 2}, "shares_within_0.3_eV_of_the_conduction_band_bottom_percent": {"Sc 3d": 96, "N 2p": 2, "O 2p": 2, "the rest": 1}, "shares_of_the_highest_filled_state_percent": {"N 2p": 52, "O 2p": 37, "Sc 3d": 8, "the rest": 2}, "shares_of_the_lowest_empty_state_percent": {"Sc 3d": 99, "the rest": 1}}, "structure": {"cell": {"a": 5.951, "b": 3.143, "c": 8.728, "beta": 100.1}, "sites": [["Sc", "2e", 0.0867, 0.25, 0.359], ["Sc", "2e", 0.233, 0.25, 0.9433], ["Sc", "2e", 0.5894, 0.25, 0.3512], ["O", "2e", 0.015, 0.25, 0.1216], ["O", "2e", 0.5485, 0.25, 0.1191], ["O", "2e", 0.6524, 0.25, 0.6152], ["N", "2e", 0.1589, 0.25, 0.6298]], "relaxed_in": "r²SCAN", "starting_structure": "a calculated one from the Alexandria database"}, "ground_state": {"method": "r²SCAN", "program": "our DFT code", "energy_above_hull_meV_per_atom": 89, "magnetic_order": "none"}, "run_times": {"this_property": ["Our DFT code, r²SCAN single point with density of states (14 atoms, 120 k-points, 1,260-point k-mesh for the density of states): 29 s on 16 vCPUs (AMD EPYC)."]}}